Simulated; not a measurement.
{"what": "the Al 2p, C 1s, O 1s and Hf 4f XPS lines at a defect", "defect": "a vacancy of Ti", "place": "in the electrode's outer plane at interface 1", "stack": "monoclinic HfO₂(001) between Ti₃AlC(001) electrodes", "series": ["XPS lines: The electrode's outermost Ti site at interface 1, in a stack of monoclinic HfO₂(001) between Ti₃AlC(001) electrodes, by what takes it", "XPS lines: A vacancy of Ti, in a stack of monoclinic HfO₂(001) between Ti₃AlC(001) electrodes, by its depth"], "model": "The clean cell has 276 atoms and an area of 132 Å², with sides of 11.5 and 11.6 Å. It repeats the electrode and the oxide with no vacuum, so it's a shorted capacitor with two interfaces, whose outer planes of metal are 18.8 Å apart. The electrode is 5 atomic planes of cubic antiperovskite Ti₃AlC(001), ending in its planes of Ti and Al, as a stand-in for TiAlC. It's strained by −1.7% and −3.0% in the plane, to fit the oxide, which has r²SCAN's lattice. The oxide has its exact formula, with no further oxygen for the electrode. From interface 1 to 2, its planes of 10 cations have 10, 20, 20, 20, 20, 20 and 10 O atoms before, between and after them. The learned potential PET-MAD annealed its faces from 2200 K, with springs that kept the electrode whole and the layers from mixing. r²SCAN took the lowest of 2 such stacks, tried 14 local disturbances on it (none of the last round lowered it by over 0.06 eV), and relaxed its atoms and period. It is one model, and a real interface has many structures.", "method": "XPS binding energies by ΔSCF in VASP 6.6.1, with plane waves to 420 eV and PAW potentials, in the meta-GGA r²SCAN, the meta-GGA LAK and the GGA PBEsol, each self-consistent. A binding energy is the total energy with one core electron taken from one atom, less the ground state's, with the atoms held. The valence electrons relax about the hole. The hole is spherical and has no spin, and the other core electrons are frozen, so there are no multiplets, spin–orbit splittings, satellites or widths. The structures were relaxed beforehand in our DFT code's r²SCAN. The runs have the one k-point (¼, ¼, 0), 0.2 eV of Gaussian smearing and no spin. The electron goes to the Fermi level, so the cell stays neutral. The hole's periodic images are removed by this study's own model of a Gaussian charge between grounded plates, with the oxide's calculated optical permittivity. The metal's electrons screen the hole, partly on its own atom, whose gain is counted in the bands within about 1 eV of the Fermi level. Holes are made only in the metal and within about 5.5 Å of it, since in so small a cell a further one and its images can pull the oxide's conduction band down to the Fermi level. The defect has the lowest form that a search found near its site, from starts that were built by rule or proposed by learned potentials. It's named as it was built, and its bonds show what it became. Only a few of the added and near atoms have a hole. Most near ones were picked for a bond to an added atom or for the largest change of their potential in our DFT code, so they aren't typical. The Fermi level sets its charge. Its own images are removed by that model too, with the static permittivity and a charge that is fitted to the far atoms' levels. The PAW files are Al_GW, C, Hf_sv_GW, O and Ti_sv. Where mixing didn't settle, a run went on by direct minimisation, and any error from FEXCP is that first try's.", "known_errors": "Against measurements, this study's HSE06 values (r²SCAN's at metals) were off on average by 0.32 eV (28.4%) in 55 shifts of atoms at interfaces or defects (with the right sign in 50 of the 51 of 0.3 eV or more), 0.33 eV (12.1%) in 16 shifts between layers (with the right sign in 16 of the 16 of 0.3 eV or more) and 0.42 eV (42% of a typical shift of 1 eV) in 38 lines counted from another element's or from a metal's Fermi level. Our marks are 25% with nine right signs in ten for each of the first two groups, and 0.5 eV for the third. By those, the first misses. Without GeO₂'s values, whose miss led us to change Ge's PAW file, the first group was 0.29 eV (26.6%) off, and the first misses. 49 more measured values have no calculated one. A measured peak's assignment to a bonding is itself often inferred, and some were measured on another shell, as Ga's and Ge's 3d. Of the shifts in the first two groups, O's 12 were 0.50 eV (32.1%) off. As a test of the frozen core, HSE06's shifts between gas molecules were set against all-electron ΔSCF in PySCF: Al 2p was, on average over 2 shifts, 0.15 eV (12%) off; C 1s was, on average over 6 shifts, 0.09 eV (2%) off, mostly too large; O 1s was, on average over 15 shifts, 0.02 eV (1%) off; Hf 4f was, on average over 3 shifts, 0.29 eV (21%) too large. The oxide's binding energies include this model's interface dipole, and are probably too high: against 18 measurements, such stacks' barriers for electrons in our DFT code's HSE06 were 0.8 eV off on average (25%) with oxidised interfaces and 1.3 eV (42%) with stoichiometric ones, mostly too low. In r²SCAN, in two stacks on Ru, a 4 × 4 mesh of k-points lowered the metal's line by 0.12 to 0.13 eV, which can be most of a metal atom's shift, and six of the oxide's by up to 0.06 eV (6% of a shift of 1 eV). In four stacks, twice the area moved eight of the oxide's lines by −0.07 to +0.12 eV. It raised most those whose hole draws part of an electron into the oxide, as happens where the barrier is low. ", "notes": ["With the defect, O105 lies 1.9 Å from its own site in the clean stack.", "No value is given where the hole and its periodic images pull an empty level of the oxide down to the Fermi level, and so draw electrons from the metal, which sudden photoemission need not do. That is so in r²SCAN, LAK and PBEsol for Hf137 in the clean stack and Hf140 in the clean stack.", "A hole within 3.5 Å of the metal can take much of an electron from it. Its value is then that of this well-screened state, which lies up to about 1 eV under the poorly screened one, may hold only part of the line's intensity, and doesn't count in a mean line. That is so in r²SCAN, LAK and PBEsol for Hf258 in the clean stack, Hf111 in the clean stack and Hf111 with the defect.", "With spin, our DFT code's r²SCAN gives some of the clean stack's atoms moments of up to 0.7 μB, which these runs lack."], "conventions": "A shift is positive where the binding energy is higher, and counts from a layer's mean line in the clean stack: Al 2p and C 1s from that of the electrode and O 1s and Hf 4f from that of the monoclinic HfO₂(001). A mean line is that of the layer's regular inner atoms, with their mean initial state and the mean screening of up to three of them. In the oxide they are those 3 to 5.5 Å from the metal, which screens them more than it would a thick film, and so unevenly that this zero is uncertain by a few tenths of an eV. A shift's initial-state part is that of the core's Kohn–Sham level in the ground state, and its final-state part is the rest, which comes from how the hole is screened. Each binding energy is calculated as a difference from the same line in a gas, and put on an absolute scale by the measured Al 2p at 79.33 eV in Al(C₅H₇O₂)₃ (as given in Schaaf, Lawrence Berkeley Laboratory preprint LBL-4176, 1975, on an old scale that is probably about 0.2 eV low), C 1s at 290.91 eV in CH₄ (as given in Huang, J. Chem. Theory Comput., 20, 7990, 2024) and O 1s at 539.9 eV in H₂O (as given in Huang, J. Chem. Theory Comput., 20, 7990, 2024). A shift uses no measured value. Bader charges are our DFT code's, in r²SCAN, without the hole. Atoms keep their numbers in the clean stack. A depth counts from the plane that divides two layers, which an interface's own atoms can lie on either side of. Added atoms follow the last. A change is an atom's binding energy with the defect, less its own in the clean stack. Places in Å count from the defect's centre, with z across the layers.", "mean_lines_of_the_clean_stack": [{"line": "Al 2p", "layer": "electrode", "inner_atoms": 8, "of_which_a_hole_counts_in_the_mean": 1, "shift_eV": "the zero", "Al 2p binding energy from the Fermi level, eV": {"r²SCAN": 72.07, "LAK": 72.11, "PBEsol": 72.38}, "standard_deviation_of_their_initial_state_shifts_in_PBEsol_eV": 0.1}, {"line": "C 1s", "layer": "electrode", "inner_atoms": 16, "of_which_a_hole_counts_in_the_mean": 1, "shift_eV": "the zero", "C 1s binding energy from the Fermi level, eV": {"r²SCAN": 281.98, "LAK": 282.0, "PBEsol": 282.34}, "standard_deviation_of_their_initial_state_shifts_in_PBEsol_eV": 0.04}, {"line": "Hf 4f", "layer": "monoclinic HfO₂(001)", "inner_atoms": 15, "of_which_a_hole_counts_in_the_mean": 0, "shift_eV": "the zero", "standard_deviation_of_their_initial_state_shifts_in_PBEsol_eV": 0.2}, {"line": "O 1s", "layer": "monoclinic HfO₂(001)", "inner_atoms": 40, "of_which_a_hole_counts_in_the_mean": 3, "shift_eV": "the zero", "O 1s binding energy from the Fermi level, eV": {"r²SCAN": 531.75, "LAK": 531.73, "PBEsol": 531.76}, "standard_deviation_of_their_initial_state_shifts_in_PBEsol_eV": 0.21, "part of the line that is screening by the other layers, in the continuum model, eV": -0.27}], "the_same_atoms_in_the_clean_stack": [{"atom": "Al87", "place": "in the electrode's outer plane at interface 1", "bonds_angstrom": {"Ti81": 2.797, "Ti68": 2.852, "Ti59": 2.867, "Ti67": 2.88, "Ti95": 2.911, "Ti69": 3.037, "Ti88": 3.05, "Hf111": 3.359}, "bader_charge": -1.03, "Al 2p shift, eV": {"r²SCAN": 0.13, "LAK": 0.13, "PBEsol": 0.21}, "parts_of_PBEsol's_shift_eV": {"initial_state": 0.38, "final_state": -0.17}, "Al 2p binding energy from the Fermi level, eV": {"r²SCAN": 72.21, "LAK": 72.24, "PBEsol": 72.58}}, {"atom": "C80", "place": "2.1 Å into the electrode from the electrode's outer plane at interface 1", "bonds_angstrom": {"Ti67": 2.022, "Ti79": 2.023, "Ti59": 2.046, "Ti78": 2.054, "Ti55": 2.109, "Ti95": 2.14}, "bader_charge": -2.3, "C 1s shift, eV": {"r²SCAN": -0.03, "LAK": -0.03, "PBEsol": -0.02}, "parts_of_PBEsol's_shift_eV": {"initial_state": -0.02, "final_state": 0.0}, "C 1s binding energy from the Fermi level, eV": {"r²SCAN": 281.96, "LAK": 281.97, "PBEsol": 282.32}}, {"atom": "O105", "place": "2.0 Å into the monoclinic HfO₂(001) from the electrode's outer plane at interface 1", "bonds_angstrom": {"Ti95": 1.96, "Hf115": 2.004, "Hf109": 2.089}, "bond_angles_degrees": [106, 112, 131], "bader_charge": -1.39, "O 1s shift, eV": {"r²SCAN": -0.73, "LAK": -0.79, "PBEsol": -0.66}, "parts_of_PBEsol's_shift_eV": {"initial_state": -0.22, "final_state": -0.44}, "O 1s binding energy from the Fermi level, eV": {"r²SCAN": 531.02, "LAK": 530.94, "PBEsol": 531.1}, "its_gain_of_electrons_with_the_hole_in_r²SCAN": -0.01}, {"atom": "Hf111", "place": "2.8 Å into the monoclinic HfO₂(001) from the electrode's outer plane at interface 1", "bonds_angstrom": {"O101": 1.941, "O120": 1.943, "O126": 2.07, "O131": 2.277, "Al87": 3.359}, "bader_charge": 2.14, "Hf 4f binding energy from the Fermi level, less that of gaseous HfF₄ from the vacuum, eV": {"r²SCAN": -9.15, "LAK": -9.04, "PBEsol": -8.97}, "its_gain_of_electrons_with_the_hole_in_r²SCAN": 0.87}], "with_the_defect": [{"place": "in the electrode's outer plane at interface 1", "new_bonds_angstrom": {"Al87–O105": 1.9, "O105–Hf111": 2.12}, "broken_bonds_angstrom": {"O105–Hf109": 4.16}, "atoms_with_a_hole": [{"atom": "Al87", "which": "2.7 Å from the defect's centre", "place": "in the electrode's outer plane at interface 1", "bonds_angstrom": {"O105": 1.902, "Ti67": 2.763, "Ti59": 2.792, "Ti68": 2.906, "Ti81": 2.926, "Ti69": 3.139}, "bader_charge": -0.03, "Al 2p shift, eV": {"r²SCAN": 0.88, "LAK": 0.84, "PBEsol": 0.85}, "parts_of_PBEsol's_shift_eV": {"initial_state": 0.9, "final_state": -0.05}, "Al 2p binding energy from the Fermi level, eV": {"r²SCAN": 72.95, "LAK": 72.94, "PBEsol": 73.23}, "change_eV": {"r²SCAN": 0.75, "LAK": 0.71, "PBEsol": 0.64}, "parts_of_PBEsol's_change_eV": {"initial_state": 0.53, "final_state": 0.11}}, {"atom": "C80", "which": "2.1 Å from the defect's centre", "place": "2.0 Å into the electrode from the electrode's outer plane at interface 1", "bonds_angstrom": {"Ti79": 2.006, "Ti67": 2.007, "Ti78": 2.032, "Ti59": 2.035, "Ti55": 2.128}, "bader_charge": -2.06, "C 1s shift, eV": {"r²SCAN": -0.31, "LAK": -0.37, "PBEsol": -0.3}, "parts_of_PBEsol's_shift_eV": {"initial_state": -0.17, "final_state": -0.13}, "C 1s binding energy from the Fermi level, eV": {"r²SCAN": 281.67, "LAK": 281.63, "PBEsol": 282.05}, "change_eV": {"r²SCAN": -0.29, "LAK": -0.34, "PBEsol": -0.27}, "parts_of_PBEsol's_change_eV": {"initial_state": -0.15, "final_state": -0.12}}, {"atom": "O105", "which": "2.7 Å from the defect's centre", "place": "1.9 Å into the monoclinic HfO₂(001) from the electrode's outer plane at interface 1", "bonds_angstrom": {"Al87": 1.902, "Hf115": 1.999, "Hf111": 2.124}, "bond_angles_degrees": [106, 123, 128], "bader_charge": -1.53, "O 1s shift, eV": {"r²SCAN": -0.44, "LAK": -0.48, "PBEsol": -0.4}, "parts_of_PBEsol's_shift_eV": {"initial_state": -0.08, "final_state": -0.32}, "O 1s binding energy from the Fermi level, eV": {"r²SCAN": 531.3, "LAK": 531.24, "PBEsol": 531.36}, "its_gain_of_electrons_with_the_hole_in_r²SCAN": 0.0, "change_eV": {"r²SCAN": 0.29, "LAK": 0.31, "PBEsol": 0.26}, "parts_of_PBEsol's_change_eV": {"initial_state": 0.14, "final_state": 0.12}}, {"atom": "Hf111", "which": "4.1 Å from the defect's centre", "place": "2.7 Å into the monoclinic HfO₂(001) from the electrode's outer plane at interface 1", "bonds_angstrom": {"O120": 1.947, "O101": 1.982, "O126": 2.103, "O105": 2.124, "O131": 2.433}, "bader_charge": 2.33, "Hf 4f binding energy from the Fermi level, less that of gaseous HfF₄ from the vacuum, eV": {"r²SCAN": -9.14, "LAK": -9.04, "PBEsol": -8.97}, "its_gain_of_electrons_with_the_hole_in_r²SCAN": 0.62, "change_eV": {"r²SCAN": 0.01, "LAK": 0.0, "PBEsol": 0.0}, "parts_of_PBEsol's_change_eV": {"initial_state": -0.24, "final_state": 0.24}}], "near_atoms_angstrom": {"C80": [-0.14, -0.22, -2.12], "Al93": [-0.15, 2.42, -0.13], "Al94": [2.63, -0.09, -0.26], "O105": [-1.92, -0.01, 1.84], "Al87": [-2.66, -0.03, 0.09], "Ti78": [1.28, 1.22, -2.25], "Ti79": [1.22, -1.68, -2.02], "Ti67": [-1.57, 1.2, -2.13], "Ti59": [-1.59, -1.64, -1.93], "Al96": [-0.2, -3.14, -0.07], "Hf109": [2.16, -0.42, 2.53], "O100": [-1.04, -3.05, 1.6], "Hf115": [-1.34, -1.55, 2.97], "Ti86": [2.57, 2.58, -0.06], "O124": [0.62, -1.26, 3.69], "Ti90": [2.86, -2.82, 0.09], "Hf111": [-2.42, 1.9, 2.64]}, "PBEsol's initial-state changes of the near atoms' lines, with no hole, eV": {"C80 1s": -0.15, "Al93 2p": 0.31, "Al94 2p": 0.02, "O105 1s": 0.14, "Al87 2p": 0.53, "Ti78 2p": -0.06, "Ti79 2p": -0.05, "Ti67 2p": -0.04, "Ti59 2p": -0.15, "Al96 2p": 0.01, "Hf109 4f": 0.03, "O100 1s": 0.17, "Hf115 4f": -0.04, "Ti86 2p": -0.1, "O124 1s": 0.2, "Ti90 2p": -0.08, "Hf111 4f": -0.24}}], "agreement_of_the_functionals_on_the_changes": {"margin": 0.1, "all methods": {"on_each_atom's_sign": {"agree": 3, "disagree": 0, "too_close_to_tell": 1}, "on_each_pair's_order": {"agree": 6, "disagree": 0}}, "LAK against r²SCAN": {"on_each_atom's_sign": {"agree": 3, "disagree": 0, "too_close_to_tell": 1}, "on_each_pair's_order": {"agree": 6, "disagree": 0}, "mean_difference": -0.02, "mean_absolute_difference_as_percent_of_the_mean_size": 9.0, "mean_absolute_difference_in_changes_between_atoms_as_percent_of_their_mean_size": 7.1}, "PBEsol against r²SCAN": {"on_each_atom's_sign": {"agree": 3, "disagree": 0, "too_close_to_tell": 1}, "on_each_pair's_order": {"agree": 6, "disagree": 0}, "mean_difference": -0.0325, "mean_absolute_difference_as_percent_of_the_mean_size": 12.7, "mean_absolute_difference_in_changes_between_atoms_as_percent_of_their_mean_size": 12.1}}, "median minutes for one hole on 32 CPUs, with each functional starting from the last one's orbitals": {"PBEsol": 30.4, "r²SCAN": 15.3, "LAK": 17.1}, "run_times": ["single points of the ground state in VASP, in PBEsol, then r²SCAN, then LAK, 2 runs (275 to 276 atoms): 2,887 to 4,278 s each on 32 vCPUs (AMD EPYC, Intel Xeon).", "single points with a core hole in VASP, in PBEsol, then r²SCAN, then LAK, 16 runs (275 to 276 atoms): 2,118 to 7,673 s each on 32 vCPUs (AMD EPYC, Intel Xeon)."]}